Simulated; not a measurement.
{"title": "The residual resistivity of Cu (fcc) with Ru on sites of Cu, 2.9 for each 100 of all its sites", "composition, at.%": {"Cu": 97.1, "Ru": 2.9}, "the perfect crystal": "Cu (fcc), Fm-3m (225)", "series": ["The residual resistivity of Cu (fcc) with Ru on sites of Cu", "The residual resistivity of Cu (fcc) with defects, about 3 for each 100 of all the crystal's sites", "The residual resistivity of metals with Ru on sites of the host, about 3 for each 100 of all the crystal's sites"], "method": "The Kubo–Greenwood formula, summed by our own script on the levels and velocities of plane-wave PAW DFT in VASP 6.6.1, in r²SCAN, PBEsol and LDA, all on structures that PBEsol relaxed at 400 eV on 2×2×2 k-points. Each method has one self-consistent run on each cell, on 8 other inequivalent k-points, at 400 eV, with a Gaussian smearing of 0.1 eV and the PBE PAW datasets Cu and Ru. The runs have no spin, and no moments were tried. A periodic cell conducts perfectly by itself, so each one's conductivity, as a mean over directions, was summed with an added scattering rate η of 0.1 to 0.5 eV (a Lorentzian's half width), and fitted to 1/(ρ + aη) + cη. The result is the cells' mean ρ, and the extrapolation is our own. The atoms are at rest, so it leaves out phonons, as well as grain boundaries, surfaces, spin–orbit coupling and localisation beyond the cell.", "structures found by": "Three supercells of different shapes each had 208 Cu sites. In each, 6 random Cu atoms were replaced by Ru. Each cell was shaken and relaxed on the learned potential PET-MAD, and PBEsol then relaxed its atoms and its cell. The disorder is frozen in, and wasn't annealed. We didn't calculate whether the crystal would hold so much, or would hold it in this form, so a real film may instead have other defects, clusters or a second phase.", "our tests": "We compared about 680 of our results with about 3 defects for each 100 sites, in PBEsol, with the dilute limit by another method and program, which they needn't match exactly. In hosts with ample carriers, about 530 defects with no spin gave a median of 0.99 times that limit, with four fifths between 0.78 and 1.22 times, and all between 0.3 and 2.5. Another 70 weak scatterers, whose limit is under 5 µΩ·cm, gave 0.8 to 2.3 times, and 34 that were run with spin 0.2 to 1.9. In semimetals and other hosts with few carriers, 46 gave 0.1 to 3.3 times. That leaves out the cases that we call unresolved and ten whose guests lay in another place, and no larger amount was compared. The functionals share these errors, so their spread is no bound on them.", "lab check": "This method narrowly passed its lab check on crystals. r²SCAN (or PBEsol, for three with moments) was off by a factor of 1.32 on average, where our limit for passing is 1.35, against the measured residual resistivities of 21 crystals with 2 to 26% of vacancies or solutes. It gave 0.6 to 1.3 times the measured value, but 3.5 times for one nitride whose perfect crystal is unstable. It put in the right order all ten pairs that differ only in amount, and whose measured values differ by over 20%. None had interstitials or exchanged atoms, and none was of NiAl, TiN, Ru, Mo, Rh or Ir.", "doubts": ["Some of these results are doubtful; see the notes after them."], "results": {"r²SCAN": {"the residual resistivity, in µΩ·cm": 23.2, "the same from each cell alone, µΩ·cm": [30.4, 22.4, 16.7], "the same from η of 0.2 to 0.6 eV, µΩ·cm": 25.5, "the same for the perfect crystal, which should give zero, µΩ·cm": 0.0, "states at the Fermi level, per eV and atom": 0.31, "the perfect crystal's states there": 0.29}, "PBEsol": {"the residual resistivity, in µΩ·cm": 23.3, "the same from each cell alone, µΩ·cm": [31.1, 21.9, 16.8], "the same from η of 0.2 to 0.6 eV, µΩ·cm": 25.6, "the same for the perfect crystal, which should give zero, µΩ·cm": 0.0, "states at the Fermi level, per eV and atom": 0.33, "the perfect crystal's states there": 0.31}, "LDA": {"the residual resistivity, in µΩ·cm": 23.3, "the same from each cell alone, µΩ·cm": [31.2, 21.8, 16.9], "the same from η of 0.2 to 0.6 eV, µΩ·cm": 25.6, "the same for the perfect crystal, which should give zero, µΩ·cm": 0.0, "states at the Fermi level, per eV and atom": 0.33, "the perfect crystal's states there": 0.31}}, "the methods' range, as % of their mean": 0, "the resistivity over the number of defects for each 100 of all the sites, µΩ·cm": {"r²SCAN": 8.0, "PBEsol": 8.1, "LDA": 8.1}, "each element's rough share of the states at the Fermi level within the atoms' spheres, in r²SCAN, %": {"Cu": 83, "Ru": 17}, "the relaxed cells, in PBEsol": {"density, g/cm³": 9.42, "the perfect crystal's density, g/cm³": 9.37, "swelling over the perfect crystal with as many sites, % by volume (unsure by 0.5 points or more)": 1.1, "the largest principal strain of any cell against the perfect crystal, at equal volumes, % (unsure by up to 2 points)": 0.9, "rms move of the atoms from their sites, Å": 0.02, "shortest and typical distance from an atom of the first element to the nearest of the second, Å": {"Ru–Ru": [2.4, 3.94], "Ru–Cu": [2.51, 2.54], "Cu–Cu": [2.45, 2.51]}}, "the first cell": {"vectors, Å": [[3.566, -8.933, 8.929], [3.565, -7.147, -10.715], [12.496, 5.367, 0.002]], "atoms, Å": [["Cu", 16.06, -3.56, -8.9], ["Cu", 16.08, -5.37, -7.1], ["Cu", 16.06, -7.15, -5.34], ["Cu", 14.28, -10.72, -3.56], ["Cu", 16.06, -8.93, -3.56], ["Cu", 17.84, -7.14, -3.56], ["Cu", 14.27, -12.48, -1.77], ["Cu", 16.06, -10.7, -1.78], ["Cu", 17.84, -8.92, -1.78], ["Cu", 10.73, -5.34, -8.92], ["Cu", 12.49, -3.55, -8.92], ["Cu", 14.28, -1.77, -8.91], ["Cu", 8.93, -8.94, -7.13], ["Cu", 10.72, -7.15, -7.12], ["Cu", 12.48, -5.36, -7.12], ["Cu", 14.27, -3.56, -7.12], ["Cu", 8.92, -10.73, -5.35], ["Cu", 10.71, -8.94, -5.35], ["Cu", 12.49, -7.15, -5.34], ["Cu", 14.27, -5.36, -5.35], ["Cu", 16.06, -3.57, -5.34], ["Cu", 8.92, -12.51, -3.57], ["Cu", 10.7, -10.72, -3.57], ["Cu", 12.49, -8.94, -3.56], ["Cu", 14.28, -7.14, -3.56], ["Cu", 16.06, -5.35, -3.57], ["Cu", 8.93, -14.29, -1.78], ["Cu", 10.7, -12.51, -1.78], ["Cu", 12.48, -10.72, -1.78], ["Cu", 14.27, -8.93, -1.78], ["Cu", 16.06, -7.14, -1.78], ["Cu", 14.27, -10.7, 0.01], ["Cu", 16.06, -8.93, 0.01], ["Cu", 17.84, -7.13, 0.01], ["Cu", 5.3, -7.11, -8.9], ["Cu", 7.14, -5.34, -8.9], ["Cu", 8.93, -3.57, -8.92], ["Cu", 5.34, -8.93, -7.12], ["Cu", 7.14, -7.12, -7.11], ["Cu", 8.94, -5.35, -7.13], ["Cu", 10.71, -3.57, -7.14], ["Cu", 12.49, -1.78, -7.14], ["Cu", 14.27, 0.01, -7.13], ["Cu", 5.36, -10.73, -5.34], ["Cu", 7.14, -8.94, -5.36], ["Cu", 8.92, -7.15, -5.35], ["Cu", 10.7, -5.36, -5.34], ["Cu", 12.49, -3.57, -5.35], ["Cu", 14.27, -1.79, -5.36], ["Cu", 7.14, -10.73, -3.57], ["Cu", 8.91, -8.93, -3.57], ["Cu", 10.71, -7.15, -3.57], ["Cu", 12.49, -5.36, -3.57], ["Cu", 14.27, -3.57, -3.57], ["Cu", 7.14, -12.5, -1.78], ["Cu", 8.92, -10.72, -1.78], ["Cu", 10.7, -8.93, -1.79], ["Cu", 12.49, -7.14, -1.79], ["Cu", 14.28, -5.36, -1.78], ["Cu", 16.06, -3.57, -1.78], ["Cu", 7.11, -14.27, 0.01], ["Cu", 8.92, -12.5, 0.0], ["Cu", 10.71, -10.72, 0.01], ["Cu", 12.48, -8.93, -0.01], ["Cu", 14.27, -7.14, 0.0], ["Cu", 16.06, -5.35, 0.0], ["Cu", 12.49, -10.72, 1.78], ["Cu", 14.27, -8.92, 1.78], ["Cu", 16.06, -7.13, 1.77], ["Cu", 3.55, -7.14, -7.12], ["Cu", 5.35, -5.34, -7.13], ["Cu", 7.14, -3.56, -7.14], ["Cu", 5.35, -7.15, -5.35], ["Cu", 7.14, -5.35, -5.35], ["Cu", 8.93, -3.57, -5.36], ["Cu", 10.71, -1.78, -5.36], ["Cu", 12.47, 0.01, -5.38], ["Cu", 5.36, -8.94, -3.57], ["Cu", 7.13, -7.15, -3.58], ["Cu", 8.92, -5.37, -3.57], ["Cu", 10.7, -3.58, -3.57], ["Cu", 12.47, -1.8, -3.57], ["Cu", 5.35, -10.72, -1.78], ["Cu", 7.14, -8.94, -1.79], ["Cu", 8.92, -7.15, -1.79], ["Cu", 10.7, -5.36, -1.79], ["Cu", 12.49, -3.58, -1.78], ["Cu", 14.27, -1.8, -1.77], ["Cu", 7.14, -10.72, 0.0], ["Cu", 8.92, -8.93, 0.0], ["Cu", 10.71, -7.15, 0.0], ["Cu", 12.49, -5.36, 0.0], ["Cu", 14.28, -3.57, 0.0], ["Cu", 7.13, -12.49, 1.79], ["Cu", 8.92, -10.72, 1.79], ["Cu", 10.71, -8.93, 1.78], ["Cu", 12.49, -7.14, 1.78], ["Cu", 14.27, -5.35, 1.78], ["Cu", 16.06, -3.56, 1.78], ["Cu", 12.5, -8.93, 3.56], ["Cu", 14.28, -7.13, 3.55], ["Cu", 16.05, -5.34, 3.56], ["Cu", 3.58, -5.36, -5.37], ["Cu", 5.36, -3.56, -5.36], ["Cu", 7.15, -1.78, -5.36], ["Cu", 3.58, -7.16, -3.57], ["Cu", 5.36, -5.36, -3.58], ["Cu", 7.15, -3.57, -3.58], ["Cu", 8.93, -1.79, -3.59], ["Cu", 10.71, 0.0, -3.58], ["Cu", 12.46, 1.81, -3.58], ["Cu", 5.36, -7.15, -1.79], ["Cu", 7.14, -5.37, -1.79], ["Cu", 8.92, -3.58, -1.79], ["Cu", 10.7, -1.8, -1.79], ["Cu", 12.46, -0.01, -1.78], ["Cu", 5.35, -8.93, -0.01], ["Cu", 7.14, -7.15, 0.0], ["Cu", 8.93, -5.37, 0.0], ["Cu", 10.7, -3.57, 0.0], ["Cu", 12.49, -1.79, 0.0], ["Cu", 14.27, 0.0, -0.01], ["Cu", 5.35, -10.71, 1.78], ["Cu", 7.14, -8.93, 1.79], ["Cu", 8.93, -7.15, 1.79], ["Cu", 10.71, -5.36, 1.78], ["Cu", 12.49, -3.56, 1.78], ["Cu", 14.28, -1.79, 1.78], ["Cu", 7.13, -10.71, 3.57], ["Cu", 8.92, -8.93, 3.56], ["Cu", 10.71, -7.14, 3.57], ["Cu", 12.49, -5.34, 3.55], ["Cu", 14.27, -3.56, 3.56], ["Cu", 12.52, -7.13, 5.33], ["Cu", 14.27, -5.34, 5.34], ["Cu", 16.05, -3.55, 5.34], ["Cu", 17.83, -7.12, 3.55], ["Cu", 3.58, -3.58, -3.6], ["Cu", 5.36, -1.78, -3.59], ["Cu", 7.16, 0.0, -3.6], ["Cu", 3.59, -5.36, -1.78], ["Cu", 5.38, -3.59, -1.8], ["Cu", 7.16, -1.79, -1.81], ["Cu", 8.94, -0.01, -1.8], ["Cu", 10.69, 1.8, -1.79], ["Cu", 12.46, 3.59, -1.81], ["Cu", 3.57, -7.14, 0.0], ["Cu", 5.37, -5.37, 0.0], ["Cu", 7.17, -3.6, 0.0], ["Cu", 8.91, -1.8, 0.0], ["Cu", 10.69, -0.02, -0.01], ["Cu", 12.47, 1.77, -0.02], ["Cu", 5.35, -7.14, 1.78], ["Cu", 7.15, -5.36, 1.79], ["Cu", 8.93, -3.58, 1.79], ["Cu", 10.7, -1.78, 1.79], ["Cu", 12.5, -0.02, 1.79], ["Cu", 5.34, -8.93, 3.56], ["Cu", 7.13, -7.14, 3.56], ["Cu", 8.93, -5.35, 3.56], ["Cu", 10.71, -3.56, 3.56], ["Cu", 12.49, -1.78, 3.57], ["Cu", 14.28, 0.0, 3.58], ["Cu", 5.33, -10.71, 5.34], ["Cu", 7.13, -8.91, 5.33], ["Cu", 8.91, -7.13, 5.32], ["Cu", 10.72, -5.32, 5.33], ["Cu", 12.5, -3.55, 5.35], ["Cu", 14.27, -1.77, 5.35], ["Cu", 12.52, -5.32, 7.14], ["Cu", 14.29, -3.54, 7.14], ["Cu", 1.76, -3.57, -1.78], ["Cu", 5.39, 0.01, -1.81], ["Cu", 3.57, -3.61, 0.01], ["Cu", 5.47, -1.84, 0.0], ["Cu", 7.16, 0.0, 0.01], ["Cu", 8.93, 1.8, 0.0], ["Cu", 10.72, 3.6, 0.0], ["Cu", 3.56, -5.36, 1.79], ["Cu", 5.37, -3.59, 1.8], ["Cu", 7.16, -1.8, 1.81], ["Cu", 8.9, -0.02, 1.8], ["Cu", 3.56, -7.14, 3.56], ["Cu", 5.35, -5.36, 3.57], ["Cu", 7.14, -3.58, 3.58], ["Cu", 8.93, -1.79, 3.59], ["Cu", 10.71, -0.02, 3.6], ["Cu", 5.35, -7.13, 5.35], ["Cu", 7.13, -5.35, 5.35], ["Cu", 8.92, -3.57, 5.36], ["Cu", 10.71, -1.79, 5.38], ["Cu", 5.29, -8.9, 7.12], ["Cu", 7.14, -7.12, 7.12], ["Cu", 8.91, -5.34, 7.14], ["Cu", 1.67, -1.82, 0.01], ["Cu", 5.34, 1.78, 0.01], ["Cu", 1.76, -3.59, 1.8], ["Cu", 5.42, 0.03, 1.81], ["Cu", 3.56, -3.6, 3.6], ["Cu", 3.57, -5.37, 5.37], ["Cu", 3.55, -7.13, 7.15], ["Cu", 19.61, -10.69, -1.78], ["Ru", 14.27, 0.01, -3.57], ["Ru", 10.72, -7.11, 7.12], ["Ru", 3.56, -1.76, -1.77], ["Ru", 10.72, 1.78, 1.8], ["Ru", 3.57, -0.1, 0.01], ["Ru", 3.57, -1.76, 1.78]]}, "notes_on_the_results": {"doubts": ["In r²SCAN, PBEsol and LDA the cells differ so much that the value is over 15% unsure."]}, "run_times": ["relaxations with the learned potential PET-MAD, and not DFT, 4 runs (208 atoms): 36 to 44 s each on 4 vCPUs (AMD EPYC).", "PBEsol relaxation, in VASP, 4 runs (208 atoms): 903 to 4,069 s each on 32 vCPUs (AMD EPYC, Intel Xeon).", "r²SCAN single point with optical matrix elements, in VASP, 6 runs (208 atoms): 2,275 to 8,567 s each on 32 vCPUs (AMD EPYC, Intel Xeon).", "PBEsol single point with optical matrix elements, in VASP, 6 runs (208 atoms): 2,152 to 4,489 s each on 32 vCPUs (AMD EPYC, Intel Xeon).", "LDA single point with optical matrix elements, in VASP, 6 runs (208 atoms): 2,284 to 4,539 s each on 32 vCPUs (AMD EPYC, Intel Xeon)."]}